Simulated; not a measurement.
{"formula": "BaLa2PtO5", "space_group": "P4/mbm", "property": "point defect", "of": {"defect": "Pt on La's site"}, "method": {"name": "r²SCAN supercell at one k-point, searched from several starting structures in PBEsol, relaxed in VASP, given its energies by single points in our DFT code, corrected for its size, and set against HSE06's band edges", "program": "VASP 6.6.1 for the supercells' structures, with our DFT code for their energies, our DFT code for the band edges and the permittivity, and pydefect 0.10.1 for the correction", "known_error": "This sort of defect wasn't checked systematically, but donors' levels deeper than 0.1 eV were 0.4 eV from measured ones on average, and anion vacancies' 0.6 eV; formation energies were 0.5 eV off for Schottky and Frenkel pairs, nearly all in halides, and a like calculation of neutral oxygen vacancies was 0.8 eV off. All those tests but the oxygen vacancies' had VASP's energies for the supercells, and not our DFT code's. The cells weren't relaxed again in our DFT code, which would usually change the energies only slightly. A capture's relaxation and emission peak are more sensitive to that."}, "notes": ["Charges from +1 to −3 were calculated, in a supercell of 72 atoms whose images lie 11.4 Å apart. There, at one mean-value k-point, away from Γ, VASP relaxed 19 defect structures with PBEsol, and then, with r²SCAN, the best at each charge that the defect held. A relaxation stops, often at its first step in the second functional, once it is predicted to gain under 4 meV more in the first or 8 meV in the second, and that gain is counted. One that runs out of steps may have up to 50 meV left. The size correction (after Kumagai and Oba) uses a static permittivity of 27 to 31 by axis.", "Each charge's spin was chosen at a k-point that splits degenerate levels, and in PBEsol unless another came close there, so a higher one may be the true one. Only the nearest neighbours are listed, so longer bonds may be left out. In such a compound of Pt, HSE06's gap may be too wide as well as too narrow, and the levels' depths err with it. The edges' error also passes into the formation energies of charged states, and of those with a shallow or localised carrier.", "The remaining notes are on the crystal's structure and ground state.", "In our tests on compounds of Rh, Ir, Pd, Pt or Au with oxygen or a halogen, the gap in r²SCAN was typically 30 to 50% narrower than HSE06's, which may itself be too wide.", "With spin–orbit coupling a gap in r²SCAN is usually too narrow, so it needn't be nearer the real one than the gap without."], "caution": "Some of these results are doubtful; see the notes after them.", "values": {"host_band_gap_eV": 3.67, "stable_charges": null, "transition_levels": [{"charges": "+1/0", "above_valence_band_eV": null, "below_conduction_band_eV": null}, {"charges": "0/-1", "above_valence_band_eV": null, "below_conduction_band_eV": null}, {"charges": "-1/-2", "above_valence_band_eV": 1.75, "below_conduction_band_eV": 1.92}, {"charges": "-2/-3", "above_valence_band_eV": 2.02, "below_conduction_band_eV": 1.65}], "formation_energy_with_fermi_level_at_valence_band_top_eV": {"+1": null, "0": null, "-1": 3.3, "-2": 5.06, "-3": 7.08}, "formation_energy_with_fermi_level_in_mid_gap_eV": 1.39, "growth_for_these_energies": {"favours_the_defect": "most", "chemical_potentials_from_elements_at_0_K_eV": {"Pt": 0.0, "La": -7.36}, "in_equilibrium_with": ["elemental Pt", "solid Ba₄Pt₃O₉ from the Materials Project", "solid La₂Pt₂O₅ (structure by analogy)"]}, "opposite_growth": {"chemical_potentials_from_elements_at_0_K_eV": {"Pt": 0.0, "La": -6.06}, "in_equilibrium_with": ["elemental Pt", "solid La₂O₃ from the Materials Project", "solid BaLa₂O₄ from the Materials Project"], "adds_to_formation_energy_eV": 1.31}, "unpaired_electrons": {"+1": 0, "0": null, "-1": 0, "-2": 1, "-3": 0}, "capture_of_a_carrier": {"charge_before": -1, "captures": "electron", "zero_phonon_line_eV": 1.92, "relaxation_energy_eV": 1.72, "mean_phonon_energy_meV": 34, "huang_rhys_factor": 50.6, "classical_barrier_to_nonradiative_capture_eV": 0.01, "emission_peak_if_radiative_eV": null, "emission_width_at_300_K_eV": null}}, "structure": {"cell": {"a": 6.908, "c": 5.945}, "sites": [["Ba", "2a", 0, 0, 0], ["La", "4h", 0.1753, 0.6753, 0.5], ["Pt", "2d", 0, 0.5, 0], ["O", "2b", 0, 0, 0.5], ["O", "8k", 0.3586, 0.8586, 0.2464]], "relaxed_in": "r²SCAN", "starting_structure": "a measured one from the Crystallography Open Database"}, "ground_state": {"method": "r²SCAN", "program": "our DFT code", "energy_above_hull_meV_per_atom": 0, "magnetic_order": "none"}, "notes_on_the_results": {"notes": ["Aligned by the mean electrostatic potential, HSE06's valence-band top lies 0.78 eV below r²SCAN's, and its conduction-band bottom 0.19 eV above r²SCAN's, whose gap is 2.70 eV with the supercell's settings. These values leave out spin–orbit coupling, which narrows the ground state's gap by 0.14 eV. Unless it is said below, a deep level stays put while those edges move, so its depth changes by that edge's shift.", "The formation energies and levels are from single points in our DFT code with r²SCAN, at the same k-point, on the structures that VASP relaxed: the perfect cell's and the defect's at charges of +1, 0, −1, −2 and −3. The elements' energies are our DFT code's too, as the chemical potentials are. The structures, the spins, the orbitals that decide which states count and the relaxation that follows a capture are VASP's. So are r²SCAN's own gap and band edges above, and the energy by which the perfect crystal traps a carrier, which therefore compares only roughly with the energies here.", "At a charge of −1, it has 4 O at 2.06 to 2.16 Å, where La had 8 O at 2.34 to 2.67 Å (of which 4 O are now 3.24 to 3.77 Å away), and lies 1.1 Å off the site. At a charge of −2, with one unpaired electron and 55% of the atoms' spin on one Pt, it has 3 O at 2.05 to 2.32 Å, where La had 8 O at 2.34 to 2.67 Å (of which 5 O are now 3.09 to 4.07 Å away), and lies 1.4 Å off the site. At a charge of 0, with one unpaired electron and 66% of the atoms' spin on two Pt, it has 4 O at 2.00 to 2.12 Å, where La had 8 O at 2.34 to 2.67 Å (of which 4 O are now 3.30 to 3.77 Å away), and lies 1.2 Å off the site. At a charge of +1, it has 5 O at 1.98 to 2.12 Å, where La had 8 O at 2.34 to 2.67 Å (of which 3 O are now 3.11 to 3.32 Å away), and lies 0.5 Å off the site. At a charge of −3, it has 2 O at 2.00 to 2.09 Å, where La had 8 O at 2.34 to 2.67 Å (of which 6 O are now 2.90 to 4.09 Å away), and lies 1.4 Å off the site.", "At a charge of −1 the defect can capture an electron from the conduction-band bottom, which frees 1.92 eV. The atoms then move, by 7.1 amu^½ Å in mass-weighted distance, and give 1.72 eV to phonons, so the emission peaks at 0.19 eV. Of that relaxation, 0.26 eV is the correction for the cell's size, mostly for the ions' polarisation beyond it. The motion and its forces are only those within the cell. By the forces that set off that motion, the phonons' mean energy is 34 meV, and so the Huang–Rhys factor is 51. That makes the band 0.57 eV wide at half its height in the cold, and 0.75 eV at 300 K. The two states' parabolas cross 0.01 eV up, which is the classical barrier to capture without light. Any error in HSE06's gap passes into these energies. Stiff modes rule the phonons' mean energy, so the Huang–Rhys factor is a lower bound. This isn't the light of a transition within Pt's own d or f shells, which wasn't calculated. By these energies so much of what the capture frees goes to phonons that it would hardly give light, so its peak and width are only for information. The electron is taken from its band's edge, though by this method it first traps itself in this crystal, by 0.69 eV, which would lower the zero-phonon line by as much. In our tests in GaN, this method's emission peaks were 0.15 to 0.9 eV too low.", "Where Pt has a partly filled d or f shell, its levels are less sure, since r²SCAN misplaces such a shell. Much of the conduction-band bottom lies on La, whose 4f levels r²SCAN misplaces, so the defect's levels are less sure than usual.", "This method gives each carrier all of its band edge's move from r²SCAN to HSE06, or none of it, though a carrier may really take a part. Carriers that several atoms near the defect share are given none, which may leave the calculated state too low at a charge of +1 and 0. So the energy at a charge of +1 turns on that, and isn't settled. That leaves the list of stable charges and the level (+1/0) unsettled.", "These numbers aren't settled, and are only for information. With the Fermi level at the valence-band top, the formation energy came out at 1.52 eV at a charge of +1.", "O₂ is taken as no richer than at 1000 K and 1 bar, and all else is at 0 K. With the Fermi level near enough to the conduction-band bottom its energy is below zero, so it would form until it had pushed the Fermi level back.", "At some charges this defect may be lower with a carrier that traps itself beside it, since such a trap wasn't sought at every charge. So the values that this is likeliest to change aren't given, and the others are for the structures that were found."]}, "run_times": {"this_property": ["Our DFT code, r²SCAN single point, 7 runs: from 10 s (18 atoms, 36 k-points) to 1.9 min (72 atoms, 1 k-point, spin-polarised) on 4 vCPUs, summing to 7.5 min.", "Our DFT code, HSE06 single point with band energies (18 atoms, 36 k-points, bands at 4 k-points): 2.1 min on 16 vCPUs (AMD EPYC).", "Our DFT code, r²SCAN single point with band energies (18 atoms, 5×5×5 k-mesh, bands at 4 k-points): 15 s on 4 vCPUs (AMD EPYC).", "Our DFT code, r²SCAN DFPT Γ-point phonons, permittivity and Born charges with their ground state (18 atoms, 36 k-points, further k-points of its own for the field's response): 43 s on 16 vCPUs (AMD EPYC).", "pydefect, finite-size charge corrections, 21 runs: 2 to 3 s each on 4 vCPUs (AMD EPYC), summing to 47 s.", "Its runs, timed or not, include those on the perfect crystal, and any on an element, but not those behind its hull of competing phases."]}}